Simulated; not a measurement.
{"formula": "SnSiSe3", "space_group": "P2_1/c", "property": "band gap", "method": {"name": "HSE06, without phonons or spin–orbit coupling, but for the values that name the coupling", "program": "dft", "known_error": "In our tests on 150 semiconductors to which it gave 1 to 4 eV, HSE06 missed the measured gap by 0.3 eV on average, and was up to about 1 eV too narrow in ionic ones."}, "notes": ["HSE06's band edges were sought on its k-mesh, at points where the ground state's bands lie at or near their edges, and where its own levels pointed to a narrower gap. So a place that symmetry doesn't fix is usually taken from those bands, and is only rough.", "The change that spin–orbit coupling makes to the gap is from HSE06 made self-consistent with it.", "Coordinates of k are in the reciprocal axes of the conventional cell."], "structure": {"cell": {"a": 7.502, "b": 10.893, "c": 7.007, "beta": 105.83}, "sites": [["Sn", "4e", 0.1307, 0.0617, 0.2821], ["Si", "4e", 0.3125, 0.7151, 0.4887], ["Se", "4e", 0.0481, 0.6756, 0.9072], ["Se", "4e", 0.23, 0.5156, 0.4224], ["Se", "4e", 0.5102, 0.7237, 0.8065]], "relaxed_in": "r²SCAN+rVV10", "starting_structure": "a calculated one from the Alexandria database"}, "values": {"band_gap_eV": 2.21, "gap_type": "indirect, but nearly direct", "valence_top_at": "zone-boundary point k = (0.5, 0, 0)", "conduction_bottom_at": "near k = (0.2, 0, 0.03)", "least_direct_gap_eV": 2.23, "least_direct_gap_at": "zone-boundary point k = (0.5, 0, 0)", "band_gap_with_spin_orbit_eV": 2.17, "least_direct_gap_with_spin_orbit_eV": 2.18}, "ground_state": {"method": "r²SCAN+rVV10", "program": "dft", "energy_above_hull_meV_per_atom": 10, "band_gap_eV": 1.85, "band_gap_with_spin_orbit_eV": 1.81, "magnetic_order": "none"}, "notes_on_the_results": {"notes": ["At their nearest, the two edges' k-points lie 0.26 Å⁻¹ apart."]}, "run_times": {"this_property": ["HSE06 single point with band energies (20 atoms, 20 k-points, bands at 8 k-points): 34 s on 32 vCPUs (AMD EPYC).", "HSE06 single point with band energies (20 atoms, 8 k-points, bands at 2 k-points): 27 s on 16 vCPUs (AMD EPYC).", "HSE06+SOC single point with band energies (20 atoms, 8 k-points, bands at 2 k-points): 2.1 min on 32 vCPUs (AMD EPYC).", "Together these used 93 vCPU-minutes."]}}